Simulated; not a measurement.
{"formula": "KNaFeBr4", "space_group": "P2_1", "property": "relaxed structure and formation energy", "method": {"name": "r²SCAN+U+rVV10 (U = 2.5 eV on Fe)", "program": "dft", "known_error": "On oxides and halides with a U in our tests, it missed measured formation enthalpies by 0.03 eV per atom and volumes by 2% on average. Its competing phases and elements may have used any of our builds. Put on one zero, their energies agreed within 0.13 meV per atom in nine of ten, but about one magnetic run in fifty ended in another state."}, "notes": ["A learned potential took the relaxation's first steps, and DFT finished it. No distortion of lower symmetry was looked for, except any that an order of spins or orbitals brings, so the crystal may be unstable against one.", "The hull is built from a list of measured and predicted phases of these elements, in the same method. Most of those were relaxed by a learned potential and then loosely by DFT, which in a few left the potential's cell as it was.", "The energies of the metals with a U, and of O₂, F₂ and Cl₂, each have a shift that is fitted to measured formation enthalpies.", "A label such as Br1 counts that element's sites, in the structure's order.", "The formation energy is relative to bcc K, bcc Na, Fe's fitted energy and solid Br₂.", "Our list of phases has no other structure of this formula, so none was compared.", "Its gap is called direct or indirect in the zone of the magnetic cell, which is twice as large as the crystal's primitive cell and folds its bands.", "In our tests on five chlorides and bromides, the gap in r²SCAN with a U was up to 1.5 eV too narrow.", "r²SCAN+U+rVV10 can choose the wrong magnetic order, or give one to a crystal that really has none.", "With a U, an order of the d orbitals can distort a crystal far more than it really does."], "caution": "Some of these results are doubtful; see the notes after them.", "values": {"formation_energy_eV_per_atom": -1.401, "energy_above_hull_meV_per_atom": 56, "band_gap_eV": 2.95, "gap_is_direct": false, "least_direct_gap_eV": 2.96, "density_g_per_cm3": 3.44, "volume_Å3_per_atom": 30.15, "magnetic_order": "antiferromagnetic", "kind_of_order_is_decided_in_this_method": true, "net_moment_μB_per_formula_unit": 0.0, "dimensions_of_bonding": 3, "is_polar": true, "nearest_neighbours_Å": {"Fe–Br": 2.44, "Na–Br": 3.02, "K–Br": 3.24}, "neighbours": {"K": "7 Br at 3.24 to 3.47 Å", "Na": "7 Br at 3.02 to 3.23 Å", "Fe": "4 Br (1 at 2.44, 2 at 2.45 and 1 at 2.50 Å) [FeBr₄, with angles of 97 to 126°]", "Br1 and Br2": "1 Fe at 2.45 to 2.50 Å, 2 Na at 3.05 to 3.20 Å and 2 K at 3.30 to 3.45 Å", "Br3": "1 Fe at 2.45 Å, 1 Na at 3.10 Å and 2 K at 3.24 and 3.47 Å", "Br4": "1 Fe at 2.44 Å, 2 Na at 3.02 and 3.23 Å and 1 K at 3.24 Å"}, "shortest_distances_of_other_pairs_Å": {"Na–Fe": 3.63, "K–Fe": 3.98}, "lowest_mixture_of_other_formulas": [{"formula": "KFeBr3", "space_group": "Pnma", "share_of_atoms": 0.714, "formation_energy_eV_per_atom": -1.32, "structure_is_from": "the Materials Project"}, {"formula": "NaBr", "space_group": "Fm-3m", "share_of_atoms": 0.286, "formation_energy_eV_per_atom": -1.8, "structure_is_from": "the Materials Project"}], "energy_above_that_mixture_meV_per_atom": 56}, "structure": {"cell": {"a": 7.057, "b": 7.308, "c": 8.542, "beta": 106.63}, "sites": [["K", "2a", 0.2397, 0, 0.0592], ["Na", "2a", 0.229, 0.9954, 0.5608], ["Fe", "2a", 0.235, 0.4679, 0.3264], ["Br", "2a", 0.0087, 0.7299, 0.2673], ["Br", "2a", 0.0229, 0.7233, 0.7297], ["Br", "2a", 0.4224, 0.4426, 0.1256], ["Br", "2a", 0.4535, 0.3849, 0.5933]], "relaxed_in": "r²SCAN+U+rVV10 (U = 2.5 eV on Fe)", "before_relaxation": {"source": "a calculated one from the Alexandria database", "space_group": "P2_1/m", "cell": {"a": 7.175, "b": 7.551, "c": 8.866, "beta": 107.12}, "sites": [["K", "2e", 0.2398, 0.25, 0.0582], ["Na", "2e", 0.2215, 0.25, 0.5543], ["Fe", "2e", 0.7644, 0.25, 0.6791], ["Br", "2e", 0.5507, 0.25, 0.412], ["Br", "2e", 0.5689, 0.25, 0.8611], ["Br", "4f", 0.0044, 0.5018, 0.2709]]}}, "notes_on_the_results": {"notes": ["The crystal's relaxation began in space group P2_1/m with 14 atoms in the primitive cell, and didn't keep that symmetry.", "Through its 7 Br, Na shares edges with 2 Na and 3 Fe, and corners with 2 Na and 1 Fe. Through its 4 Br, Fe shares edges with 3 Na, and a corner with 1 Na. That count leaves out K.", "Occupations of the d shells' natural orbitals, out of 1 for each spin, with U = 2.5 eV on Fe: Fe, majority 1.00 × 5 and minority 0.99, 0.13, 0.08, 0.07, 0.05.", "The electrons with a U may settle in several states, and this is the lowest that a search found in this cell. The orbitals with a U have less symmetry than the starting structure, and the atoms were free to follow."]}, "run_times": {"relaxation_and_ground_state": ["The learned potential PET-OMat, first guess at the structure, which DFT may not use (14 atoms): 10 s on 4 vCPUs (AMD EPYC).", "r²SCAN+U+rVV10 single point, 10 runs (14 atoms): from 25 s (16 k-points, light settings) to 82 s (24 k-points, spin-polarised) on 4 vCPUs (Intel Xeon), summing to 8.5 min.", "r²SCAN+U+rVV10 single point, 12 runs (spin-polarised): from 11 s (28 atoms, 12 k-points, light settings) to 72 s (28 atoms, 48 k-points) on 16 vCPUs, summing to 5.0 min.", "r²SCAN+U+rVV10 search for the lowest filling of the orbitals, 3 runs (spin-polarised, light settings): from 2.4 min (28 atoms, 4 k-points) to 4.7 min (14 atoms, 6 k-points) on 4 vCPUs (Intel Xeon), summing to 10 min.", "r²SCAN+U+rVV10 relaxation, 2 runs (14 atoms, 24 k-points, spin-polarised): 20 s (2 steps) and 74 s (9 steps) on 16 vCPUs (Intel Xeon).", "r²SCAN+U+rVV10 single point with band energies, 2 runs (28 atoms, 48 k-points, spin-polarised): 62 s (bands at 17 k-points) and 85 s (bands at 44 k-points) on 16 vCPUs (Intel Xeon).", "Together these used 3.7 vCPU-hours."]}}